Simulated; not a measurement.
{"formula": "CuAuGa2Se4", "space_group": "I-4", "property": "infrared spectrum", "method": {"name": "r²SCAN, from the harmonic vibrations at Γ and the Born charges", "program": "dft", "known_error": "In our tests of r²SCAN on 200 measured infrared and Raman lines of 41 crystals, half of the frequencies were within 1.6% and nine in ten within 7%, soft ones worst, but no intensity was compared with a measurement."}, "notes": ["By symmetry, the optical modes are 3A, seen in Raman spectra alone; and 6B + 6E, seen in both Raman and infrared spectra.", "Only a few kinds of bond are examined in naming a mode's motion, so it may also stretch others.", "The lines are at their harmonic, transverse frequencies. Stability away from Γ wasn't calculated. Intensities are areas, averaged over directions and for a mole of the formula as it's written. A relative one has the largest as 100, and is null where symmetry forbids the line. Brackets give the direction of the field that is absorbed. Only the main shares of the kinetic energy are given.", "The remaining notes are on the crystal's structure and ground state.", "The ground state's two gaps alone don't show whether spin–orbit coupling has inverted the bands.", "r²SCAN puts Cu's and Ag's filled d levels too high, so such a compound's gap is typically 0.6 to 1.1 eV too narrow, and can close."], "caution": "Some of these results are doubtful; see the notes after them.", "structure": {"cell": {"a": 5.749, "c": 11.203}, "sites": [["Cu", "2a", 0, 0, 0], ["Au", "2c", 0, 0.5, 0.25], ["Ga", "2b", 0, 0, 0.5], ["Ga", "2d", 0, 0.5, 0.75], ["Se", "8g", 0.2363, 0.2606, 0.8811]], "relaxed_in": "r²SCAN", "starting_structure": "a calculated one from the Open Quantum Materials Database"}, "values": {"infrared_active_lines": 12, "strongest_line_cm-1": null}, "ground_state": {"method": "r²SCAN", "program": "dft", "energy_above_hull_meV_per_atom": 50, "magnetic_order": "none"}, "notes_on_the_results": {"notes": ["In r²SCAN the least direct gap is only 0.16 eV, under our limit of 0.3 eV, below which the response to a field may not be converged. So the spectrum's numbers are only as calculated, and none but the number of lines counts as a value.", "The Born charges, as means over directions and each element's atoms, are 1.08 for Cu, 1.62 for Au, 2.75 for Ga and −2.05 for Se. A line's dipole needn't follow from the mean Born charges, since their principal values run from −3.03 to −1.33 for Se.", "The lowest frequency is too near zero to tell whether the crystal would distort, since for such a vibration a real one under 20 cm⁻¹ can't be told from an imaginary one.", "The highest longitudinal wave lies at 261 cm⁻¹.", "Spin–orbit coupling may invert the bands, and these values, which leave it out, could then be far off."]}, "run_times": {"this_property": ["r²SCAN DFPT Γ-point phonons, permittivity and Born charges with their ground state (8 atoms, 200 k-points, 10×10×10 k-mesh for the density and further k-points of its own for the field's response): 2.2 min on 16 vCPUs (AMD EPYC).", "r²SCAN DFPT Γ-point phonons with their ground state (8 atoms, 864 k-points): 3.6 min on 16 vCPUs (Intel Xeon).", "Together these used 92 vCPU-minutes."]}}